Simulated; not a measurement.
{"formula": "Tm2Mo2C3", "space_group": "C2/m", "property": "surface energy and work function", "of": {"face": "(0 0 1)", "termination": "Tm, with C at 0.39 Å beneath it as cut"}, "method": {"name": "r²SCAN on a slab", "program": "our DFT code", "known_error": "In our r²SCAN tests, work functions were 0.2 eV too low on average and up to 0.7 (37 faces of 16 crystals), and five elements' mean surface energies within 21% of measurement; compounds' are untested."}, "notes": ["The surface stress is rough: in our test on one face of a metal, it went from 0.8 to 1.9 N/m with the mesh and the thickness.", "The cut breaks 21.3 Tm–Mo (3.44 Å), 10.6 Tm–C (2.37 Å) and 10.6 Tm–Tm (3.50 Å) bonds per nm², for the two new faces together.", "The slab is bare and stoichiometric. A learned potential (PET-OMat) chose its cut and starting positions, from which r²SCAN relaxed it. A reconstruction may have been missed, and no other thickness was tried.", "The remaining notes are on the crystal's structure and ground state.", "Tm is calculated as trivalent, with its 4f electrons held in the core, so their moment and levels are left out. Its PAW file is pslibrary's, regenerated with an added f projector that was set by agreement with VASP."], "caution": "The crystal's structure or ground state is in some doubt; see the notes after the results.", "structure": {"cell": {"a": 11.228, "b": 3.349, "c": 5.617, "beta": 108.56}, "sites": [["Tm", "4i", 0.385, 0, 0.6814], ["Mo", "4i", 0.1488, 0, 0.8706], ["C", "2a", 0, 0, 0], ["C", "4i", 0.2708, 0, 0.2456]], "relaxed_in": "r²SCAN", "starting_structure": "a calculated one from the Materials Project", "slab": {"atoms": 21, "thickness_A": 16.0, "surface_cell": {"a": 3.35, "b": 5.86, "gamma": 73.4}}}, "values": {"surface_energy_J_per_m2": 1.73, "work_function_eV": 3.15, "tensile_surface_stress_averaged_over_directions_N_per_m": 1.5, "outer_atoms_move_out_from_slab_middle_A": {"Tm": -0.12}}, "ground_state": {"method": "r²SCAN", "program": "our DFT code", "energy_above_hull_meV_per_atom": 38, "magnetic_order_without_4f_moments": "none"}, "notes_on_the_results": {"notes": ["The remaining notes are on the crystal's structure and ground state.", "The crystal lies 38 meV per atom above another structure of this formula, one from the Materials Project in space group C2/m too but with its atoms arranged differently."]}, "run_times": {"this_property": ["The learned potential PET-OMat, first guess at the structure, which DFT may not use (7 atoms): 10 s on 4 vCPUs (AMD EPYC).", "The learned potential PET-OMat, screening and relaxations of candidate slabs, 3 runs (at most 112 atoms): from 47 s (1 face) to 4.0 min (15 faces) on 16 vCPUs (AMD EPYC), summing to 5.5 min.", "Our DFT code, r²SCAN relaxation in a fixed cell, 4 runs (cell with vacuum): from 30 s (21 atoms, 121 k-points, 6 steps) to 77 s (42 atoms, 36 k-points, 6 steps) on 16 vCPUs, summing to 3.7 min.", "Our DFT code, r²SCAN single point, 8 runs: from 21 s (7 atoms, 2,210 k-points) to 82 s (42 atoms, 72 k-points, cell with vacuum) on 16 vCPUs, summing to 5.4 min.", "Together these used 3.9 vCPU-hours.", "These runs were for 4 cuts of its faces together."]}}